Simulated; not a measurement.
{"formula": "YMgScS4", "space_group": "Imma", "property": "electric field gradients and quadrupole couplings", "method": {"name": "r²SCAN", "program": "dft", "known_error": "In our tests on 74 crystals, 83 quadrupole couplings of various elements lay typically 10% from the measured ones, and within 25% four times in five, though small ones can be far off."}, "notes": ["The gradients are for atoms at rest. Vzz is the tensor's principal value of largest size. A coupling is the size of eQVzz/h, for the isotope's tabulated quadrupole moment Q (Stone, IAEA, INDC(NDS)-0833, 2021). A site's number counts its element's sites in the structure's order.", "The remaining notes are on the crystal's structure and ground state.", "The gap in r²SCAN is typically 20 to 30% too narrow, by our tests."], "caution": "Some of these results are doubtful; see the notes after them.", "structure": {"cell": {"a": 7.642, "b": 7.774, "c": 10.908}, "sites": [["Y", "4a", 0, 0, 0], ["Mg", "4e", 0, 0.25, 0.6256], ["Sc", "4c", 0.25, 0.25, 0.25], ["S", "8h", 0, 0.0197, 0.2496], ["S", "8i", 0.246, 0.25, 0.0124]], "relaxed_in": "r²SCAN", "starting_structure": "a calculated one from the Alexandria database"}, "values": {"sites": {"Y": {"Vzz_1e21_V_per_m2": 1.36, "asymmetry": 0.25}, "Mg": {"Vzz_1e21_V_per_m2": 0.11, "asymmetry": 0.3, "isotope": "25Mg", "quadrupole_coupling_size_MHz": 0.527, "highest_NQR_line_MHz": 0.155}, "Sc": {"Vzz_1e21_V_per_m2": -0.73, "asymmetry": 0.47, "Vzz_axis": "at 27° to its shortest bond (to S)", "isotope": "45Sc", "quadrupole_coupling_size_MHz": 3.87, "highest_NQR_line_MHz": 0.811}, "S1": {"Vzz_1e21_V_per_m2": 2.83, "asymmetry": 0.82, "isotope": "33S", "quadrupole_coupling_size_MHz": 4.76, "highest_NQR_line_MHz": 2.63}, "S2": {"Vzz_1e21_V_per_m2": 2.85, "asymmetry": 0.51, "isotope": "33S", "quadrupole_coupling_size_MHz": 4.79, "highest_NQR_line_MHz": 2.5}}}, "ground_state": {"method": "r²SCAN", "program": "dft", "energy_above_hull_meV_per_atom": 16, "magnetic_order": "none"}, "notes_on_the_results": {"notes": ["Where the asymmetry is near 1, Vzz's sign and axis say little."]}, "run_times": {"this_property": ["r²SCAN single point with electric field gradients (14 atoms, 5×5×5 k-mesh): 19 s on 4 vCPUs (AMD EPYC)."]}}